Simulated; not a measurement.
{"material": "amorphous SiO₂/largely crystalline HfO₂ with an oxide layer of 50% Ge and 50% Mo", "family": "dipole layers between amorphous silica and largely crystalline hafnia", "design": {"dopant": "Mo", "codopant": "Ge", "share": 50}, "added_cations_1e14_per_cm2": {"Ge": 3.63, "Mo": 3.63}, "method": "Learned potentials made this structure. NEP89 quenched the two films, and PET-MAD relaxed them, and then, with every mass set to 25 u, melted the middle of the stack at 5000 K, held it at 3200 K for 4.5 ps, cooled it to 1400 K in 9 ps and then to 100 K, and relaxed it. r²SCAN at 500 eV (PAW, Γ point, dipole correction) then relaxed it for up to 12 steps, towards 0.12 eV/Å. Atoms tagged 0 stayed where the potentials put them, and those tagged 2 moved as one body. The undoped stacks' and crystalline oxides' values were calculated beforehand in the DFT code, with the same PAW files. A threshold shift is the vacuum step of a blank, which is the same stack with a layer of HfO₂, less this stack's.", "check_against_measurements": "This method missed its check: for six elements, differences between mean shifts were 0.32 V off, where 0.25 was allowed and predicting no change gives 0.44. That supports a large change's direction, and not its size. The other quantities are unchecked. No measured shift was compared for Ge. No measured shift was compared for Mo.", "limits": "There is no silicon channel, gate metal or fixed charge, and the layer was put at the interface by hand. The potentials have no explicit long-range electrostatics. PET-MAD's energies favour large dipoles more than r²SCAN's do, so it probably exaggerates differences between layers. The slab's free faces can set its gap. The melt's height is fixed by an assumed volume for each oxide, which the added thickness mostly repeats.", "note": "This is one small glass. Its step scatters from glass to glass by 0.6 to 1.2 V, depending on the layer, so only the mean of many is a prediction. A state's shares are as the DFT code divides it among the atoms, and another division would give other shares.", "zero_of_the_shifts": "The blank only adds HfO₂ to HfO₂, which should shift nothing, yet its vacuum step lies 0.26 ± 0.05 V from that of the stack with no layer, for an unknown cause. So the zero of these shifts is unsure by about that much, and those from the blank were mostly more negative than the measured ones.", "threshold_shift_of_all_cells_V": {"mean": -0.362, "standard_error": 0.067, "cells": 127, "mean_from_the_stack_with_no_layer": -0.097}, "r2SCAN": {"vacuum_step_hafnia_less_silica_eV": 0.235, "slab_gap_eV": 1.459, "highest_filled_state_shares": {"O": 0.95, "Si": 0.0, "Hf": 0.05, "Ge": 0.0, "Mo": 0.0}, "lowest_empty_state_shares": {"O": 0.38, "Si": 0.01, "Hf": 0.03, "Ge": 0.0, "Mo": 0.58}, "threshold_shift_V": -0.689, "largest_force_left_eV_per_angstrom": 0.511, "dopants": {"Ge": {"effective_coordination_number": 4.81, "oxygen_bond_angstrom": 1.818, "share_of_its_oxygens_on_Si": 0.21, "share_of_its_oxygens_on_Hf": 0.53}, "Mo": {"effective_coordination_number": 4.24, "oxygen_bond_angstrom": 1.805, "share_of_its_oxygens_on_Si": 0.11, "share_of_its_oxygens_on_Hf": 0.5}}, "Si_O_Si_bridges": 44, "oxygens_on_one_Si": 8, "O_O_bonds": 0}, "structure_from_the_learned_potentials": {"cell_angstrom": [10.5, 10.5, 30.0], "elements": "O O Si Si Si O O O Si O O Si O O Si O Si O Si Si O O O O O Si O Si O O O O Si O Si Si O O Si O O O O Si O O O O O O Si O O Si O O O O O O Si O Si O Si Si O O O Si Si O O O O O O O Hf O O Hf O Hf O Hf Hf O Hf O Hf Hf O O Hf O O O Hf O O O O O O Hf O O Hf O O Hf O O Hf O Hf O Hf O Hf Hf Hf O Hf O Hf O O O Hf O O O O O O O O O Hf O O Hf O O O O Ge O O O O Mo Mo O O Mo O O Ge O O O Ge O Mo O O Ge O O", "tags": "1110001110011001101110100001111000000010001001111010111100111110101110002211112111212211122112112221222112211121111121111221221112121211221111121111111111111111111111111111", "positions_angstrom": [[6.193, 9.324, 10.512], [0.081, 0.251, 10.907], [1.042, 6.794, 11.02], [5.177, 0.056, 6.817], [10.236, 8.836, 7.203], [8.065, 0.122, 8.516], [3.692, 6.02, 14.308], [1.074, 8.41, 10.94], [6.09, 2.597, 11.263], [1.141, 4.42, 7.597], [4.697, 5.555, 5.637], [0.866, 1.546, 11.464], [8.622, 0.197, 15.51], [2.021, 5.082, 5.232], [1.091, 3.98, 6.03], [2.085, 6.422, 12.21], [5.407, 8.878, 11.88], [6.965, 6.523, 6.78], [10.324, 9.276, 10.372], [4.629, 4.059, 9.168], [1.236, 6.296, 9.492], [5.476, 10.496, 8.38], [8.234, 6.755, 9.219], [4.266, 1.364, 6.418], [8.49, 2.088, 6.788], [3.159, 6.142, 5.762], [2.283, 10.496, 5.447], [6.653, 0.044, 9.452], [10.122, 2.353, 12.13], [1.568, 2.329, 10.201], [3.278, 4.911, 9.374], [9.384, 10.019, 6.407], [2.674, 8.983, 5.96], [4.204, 9.258, 6.538], [2.622, 1.268, 6.43], [8.585, 3.684, 6.444], [8.774, 4.814, 7.624], [2.877, 6.382, 7.35], [2.782, 1.646, 9.327], [6.706, 0.15, 6.211], [2.934, 7.616, 5.078], [1.292, 8.655, 6.792], [2.166, 1.177, 12.442], [8.154, 0.487, 6.938], [1.854, 2.555, 5.852], [8.95, 8.586, 10.951], [3.999, 2.597, 8.862], [8.13, 0.502, 12.842], [5.617, 3.915, 10.445], [9.471, 7.399, 7.01], [4.796, 4.837, 14.718], [7.084, 4.106, 5.853], [7.485, 6.295, 11.615], [8.657, 2.13, 12.83], [6.602, 1.416, 10.278], [4.455, 7.531, 12.073], [10.009, 3.853, 5.597], [5.543, 4.683, 8.0], [4.505, 10.083, 12.469], [10.031, 6.267, 11.313], [8.671, 6.978, 10.756], [8.787, 2.505, 14.346], [3.69, 0.868, 11.89], [2.164, 1.002, 7.99], [3.252, 7.073, 13.145], [2.068, 5.464, 8.413], [7.423, 2.924, 12.126], [3.436, 0.533, 10.313], [1.585, 3.097, 18.961], [8.352, 6.4, 7.643], [6.032, 5.204, 6.527], [10.206, 9.215, 8.784], [9.331, 3.392, 23.277], [1.825, 10.252, 22.658], [9.727, 0.131, 19.29], [7.478, 5.118, 18.243], [2.89, 8.104, 21.155], [6.467, 9.325, 15.234], [3.268, 8.652, 23.107], [6.972, 1.096, 20.224], [7.609, 4.54, 21.178], [9.846, 10.309, 17.166], [9.91, 8.736, 24.922], [5.778, 3.767, 21.854], [1.856, 1.657, 24.583], [3.037, 1.616, 22.92], [6.109, 9.121, 17.162], [4.994, 5.772, 22.003], [8.6, 1.886, 19.342], [4.085, 3.434, 23.073], [8.642, 1.473, 23.072], [8.937, 8.52, 19.617], [7.928, 9.464, 17.88], [6.766, 4.808, 23.817], [5.952, 0.131, 21.916], [6.998, 2.342, 18.044], [9.722, 7.086, 23.036], [7.168, 7.799, 24.848], [5.893, 6.672, 23.896], [1.798, 2.884, 16.107], [9.836, 10.227, 22.782], [1.461, 3.608, 22.783], [1.937, 8.704, 24.737], [6.791, 2.164, 22.609], [2.01, 7.26, 18.891], [0.582, 6.978, 24.497], [1.679, 6.868, 22.798], [9.728, 1.798, 21.203], [6.033, 7.539, 20.948], [2.195, 5.062, 20.953], [1.848, 5.083, 24.806], [0.664, 0.122, 20.92], [5.664, 5.036, 16.091], [3.534, 0.353, 15.401], [5.303, 1.789, 19.116], [5.096, 9.354, 20.447], [8.676, 5.296, 23.038], [8.245, 4.271, 15.982], [0.775, 3.528, 20.825], [9.405, 1.762, 17.388], [1.167, 6.824, 20.764], [2.979, 5.229, 23.098], [0.468, 3.44, 24.477], [10.376, 8.58, 17.966], [8.338, 8.595, 23.443], [9.852, 1.475, 24.765], [3.461, 8.855, 19.309], [10.046, 5.279, 21.31], [9.284, 6.692, 16.712], [7.335, 10.389, 23.441], [5.345, 5.362, 18.272], [9.872, 5.266, 24.818], [0.05, 8.593, 20.805], [5.352, 8.444, 22.66], [7.378, 6.932, 22.476], [2.082, 10.185, 19.528], [3.898, 6.819, 24.158], [4.264, 0.076, 23.345], [5.039, 10.432, 18.217], [1.547, 7.708, 16.192], [7.865, 2.278, 16.111], [1.844, 1.787, 21.232], [7.613, 9.109, 21.132], [0.644, 10.325, 24.371], [0.858, 5.244, 17.194], [4.063, 2.406, 17.482], [3.499, 5.002, 17.546], [3.755, 8.698, 16.968], [0.664, 6.99, 17.688], [2.819, 8.443, 13.989], [9.166, 8.59, 14.016], [4.13, 3.353, 14.746], [6.615, 8.392, 12.914], [2.549, 9.175, 15.701], [7.911, 9.692, 14.136], [9.518, 3.712, 19.425], [6.08, 1.602, 15.552], [7.774, 5.914, 16.438], [4.749, 2.096, 12.064], [5.796, 5.094, 13.407], [6.785, 6.509, 13.165], [1.104, 10.209, 16.089], [4.666, 1.673, 21.126], [10.075, 6.488, 19.198], [4.367, 1.912, 15.814], [6.416, 7.139, 17.181], [2.063, 3.902, 17.44], [7.589, 6.624, 14.688], [4.894, 7.006, 19.296], [8.67, 5.261, 19.846], [7.755, 6.893, 19.913], [5.321, 3.894, 19.717]]}, "structure_after_r2SCAN": {"cell_angstrom": [10.5, 10.5, 30.0], "elements": "O O Si Si Si O O O Si O O Si O O Si O Si O Si Si O O O O O Si O Si O O O O Si O Si Si O O Si O O O O Si O O O O O O Si O O Si O O O O O O Si O Si O Si Si O O O Si Si O O O O O O O Hf O O Hf O Hf O Hf Hf O Hf O Hf Hf O O Hf O O O Hf O O O O O O Hf O O Hf O O Hf O O Hf O Hf O Hf O Hf Hf Hf O Hf O Hf O O O Hf O O O O O O O O O Hf O O Hf O O O O Ge O O O O Mo Mo O O Mo O O Ge O O O Ge O Mo O O Ge O O", "tags": "1110001110011001101110100001111000000010001001111010111100111110101110002211112111212211122112112221222112211121111121111221221112121211221111121111111111111111111111111111", "positions_angstrom": [[6.253, 9.406, 10.543], [0.125, 0.332, 10.872], [1.085, 6.87, 11.022], [5.177, 0.056, 6.817], [10.236, 8.836, 7.203], [8.065, 0.122, 8.516], [3.803, 6.368, 14.349], [1.118, 8.485, 10.904], [6.101, 2.699, 11.209], [1.141, 4.42, 7.597], [4.697, 5.555, 5.637], [0.889, 1.632, 11.45], [8.638, 0.7, 15.52], [2.021, 5.082, 5.232], [1.091, 3.98, 6.03], [2.122, 6.564, 12.242], [5.443, 9.018, 11.912], [6.965, 6.523, 6.78], [10.36, 9.348, 10.364], [4.609, 4.08, 9.151], [1.266, 6.328, 9.497], [5.476, 10.496, 8.38], [8.279, 6.806, 9.197], [4.266, 1.364, 6.418], [8.49, 2.088, 6.788], [3.159, 6.142, 5.762], [2.283, 10.496, 5.447], [6.655, 0.093, 9.453], [10.162, 2.453, 12.11], [1.59, 2.395, 10.172], [3.257, 4.91, 9.373], [9.384, 10.019, 6.407], [2.674, 8.983, 5.96], [4.204, 9.258, 6.538], [2.622, 1.268, 6.43], [8.585, 3.684, 6.444], [8.774, 4.814, 7.624], [2.877, 6.382, 7.35], [2.79, 1.674, 9.319], [6.706, 0.15, 6.211], [2.934, 7.616, 5.078], [1.292, 8.655, 6.792], [2.186, 1.278, 12.433], [8.154, 0.487, 6.938], [1.854, 2.555, 5.852], [8.99, 8.675, 10.955], [3.997, 2.618, 8.814], [8.111, 0.772, 12.866], [5.59, 4.005, 10.416], [9.471, 7.399, 7.01], [4.887, 5.138, 14.679], [7.084, 4.106, 5.853], [7.471, 6.476, 11.539], [8.659, 2.369, 12.763], [6.562, 1.496, 10.22], [4.423, 7.737, 12.006], [10.009, 3.853, 5.597], [5.543, 4.683, 8.0], [4.604, 10.265, 12.495], [10.063, 6.36, 11.309], [8.714, 7.074, 10.727], [8.7, 2.974, 14.209], [3.725, 0.991, 11.904], [2.164, 1.002, 7.99], [3.271, 7.324, 13.138], [2.068, 5.464, 8.413], [7.474, 3.11, 11.944], [3.462, 0.602, 10.333], [1.724, 3.697, 18.878], [8.352, 6.4, 7.643], [6.032, 5.204, 6.527], [10.206, 9.215, 8.784], [9.435, 4.077, 23.162], [1.93, 10.938, 22.543], [9.773, 0.743, 19.207], [7.649, 5.703, 18.172], [3.031, 8.752, 21.018], [6.465, 9.704, 15.368], [3.372, 9.338, 22.992], [7.037, 1.722, 20.09], [7.721, 5.164, 21.069], [9.977, 10.895, 17.088], [10.014, 9.422, 24.806], [5.87, 4.42, 21.691], [1.96, 2.343, 24.468], [3.141, 2.302, 22.805], [6.116, 9.374, 17.364], [5.121, 6.487, 21.797], [8.675, 2.528, 19.236], [4.189, 4.12, 22.958], [8.747, 2.159, 22.957], [9.04, 9.132, 19.553], [7.934, 9.904, 17.873], [6.871, 5.494, 23.702], [6.046, 0.807, 21.82], [7.035, 2.941, 17.923], [9.826, 7.772, 22.921], [7.273, 8.485, 24.733], [5.997, 7.358, 23.781], [1.805, 3.46, 16.038], [9.94, 10.913, 22.667], [1.565, 4.294, 22.668], [2.041, 9.39, 24.622], [6.888, 2.836, 22.463], [2.119, 7.938, 18.779], [0.686, 7.664, 24.382], [1.784, 7.554, 22.683], [9.801, 2.452, 21.082], [6.126, 8.233, 20.834], [2.297, 5.732, 20.824], [1.953, 5.769, 24.691], [0.726, 0.798, 20.829], [5.872, 5.191, 15.999], [3.562, 0.804, 15.195], [5.368, 2.372, 18.994], [5.141, 10.071, 20.373], [8.78, 5.982, 22.923], [8.661, 4.66, 16.095], [0.885, 4.2, 20.715], [9.436, 2.315, 17.306], [1.281, 7.496, 20.659], [3.084, 5.914, 22.982], [0.572, 4.126, 24.362], [10.449, 9.185, 17.893], [8.443, 9.281, 23.328], [9.956, 2.161, 24.65], [3.504, 9.582, 19.184], [10.15, 5.941, 21.218], [9.489, 7.246, 16.616], [7.44, 11.075, 23.326], [5.533, 5.948, 18.035], [9.976, 5.952, 24.703], [0.171, 9.253, 20.726], [5.457, 9.13, 22.544], [7.473, 7.625, 22.358], [2.131, 10.89, 19.397], [4.002, 7.505, 24.043], [4.368, 0.762, 23.23], [5.081, 10.953, 18.089], [1.552, 8.215, 16.078], [7.88, 2.776, 16.029], [1.909, 2.456, 21.147], [7.688, 9.765, 21.026], [0.748, 11.011, 24.256], [1.043, 5.826, 17.194], [4.085, 2.878, 17.352], [3.685, 5.564, 17.403], [3.734, 9.251, 16.854], [0.75, 7.583, 17.607], [2.83, 8.744, 13.883], [9.079, 8.934, 14.26], [4.13, 3.712, 14.641], [6.59, 8.543, 13.015], [2.584, 9.642, 15.547], [7.861, 10.083, 14.29], [9.649, 4.34, 19.324], [6.123, 2.026, 15.434], [8.082, 6.307, 16.309], [4.769, 2.234, 12.046], [5.841, 5.364, 13.351], [6.896, 6.718, 13.128], [1.151, 10.719, 15.956], [4.749, 2.376, 21.003], [10.192, 7.114, 19.121], [4.418, 2.299, 15.708], [6.582, 7.424, 16.726], [2.209, 4.456, 17.344], [7.974, 6.663, 14.462], [5.29, 7.95, 18.815], [8.78, 5.883, 19.745], [7.852, 7.515, 19.827], [5.438, 4.537, 19.542]]}, "run_times": ["melt and quench of 2 cells with the learned potential PET-MAD, 64 runs (172 atoms): 2,213 to 8,244 s each on 4 vCPUs (AMD EPYC, Intel Xeon).", "r²SCAN relaxation, 128 runs (172 atoms): 115 to 1,035 s each on 16 vCPUs (AMD EPYC, Intel Xeon).", "HSE06 single point, 4 runs (172 atoms): 483 to 725 s each on 16 vCPUs (AMD EPYC, Intel Xeon)."]}